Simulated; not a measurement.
{"formula": "Cu2PtO5", "space_group": "C2/c", "property": "Bader charges", "method": {"name": "r²SCAN+U (U = 3 eV on Cu), with Bader's analysis of the density", "program": "our DFT code", "known_error": "In our tests on over 100 crystals, our DFT code's and VASP's mean charges of an element differed by 0.01 e in the median, and by about 0.3 e at most, in perchlorates, where our DFT code's match a calculation with all the electrons."}, "notes": ["Sites are numbered by element in the order of the structure's list, and are given only where an element's atoms differ by 0.05 e or more.", "A range is over the atoms of one site, which the magnetic order or its distortion makes unlike.", "A Bader charge is not an oxidation state: in a salt it's usually smaller, and in an alloy it also counts how the atoms share the space.", "Our own script averages the atoms' charges, and gives any maximum of the density on a bond between two like atoms of a non-metal or metalloid to those atoms.", "Electrons between the atoms, as in an electride, count as an atom's unless the density has a maximum there.", "The values leave out spin–orbit coupling.", "The remaining notes are on the crystal's structure and ground state.", "r²SCAN+U can choose the wrong magnetic order, or give one to a crystal that really has none."], "caution": "The crystal's structure or ground state is in some doubt; see the notes after the results.", "values": {"mean_charges_e": {"Cu": 1.34, "Pt": 1.84, "O": -0.9}, "charges_of_unlike_sites_e": {"Cu": {"from": 1.29, "to": 1.39}, "O1": -0.9, "O2": -0.95, "O3": -0.86}, "mean_basin_volumes_Å3": {"Cu": 8.4, "Pt": 11.8, "O": 11.0}}, "structure": {"cell": {"a": 9.696, "b": 5.295, "c": 7.008, "beta": 111.4}, "sites": [["Cu", "8f", 0.1265, 0.479, 0.2142], ["Pt", "4a", 0, 0, 0], ["O", "4e", 0, 0.8194, 0.25], ["O", "8f", 0.0783, 0.3363, 0.4492], ["O", "8f", 0.1914, 0.1444, 0.146]], "relaxed_in": "r²SCAN+U (U = 3 eV on Cu)", "starting_structure": "a calculated one from the Alexandria database"}, "ground_state": {"method": "r²SCAN+U", "program": "our DFT code", "energy_above_hull_meV_per_atom": 111, "magnetic_order": "antiferromagnetic"}, "notes_on_the_results": {"notes": ["The remaining notes are on the crystal's structure and ground state.", "In its magnetic order, a distortion strains the crystal by up to 2.1% and shifts atoms by up to 0.07 Å, which is averaged out in the structure that is given.", "The crystal comes out as a metal with its U, which suits insulators: a U favours moments, and an order of charges or orbitals that would open a gap can be missed."]}, "run_times": {"this_property": ["Our DFT code, r²SCAN+U single point with Bader charges (32 atoms, 270 k-points, spin-polarised): 3.9 min on 16 vCPUs (AMD EPYC)."]}}